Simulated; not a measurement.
{"formula": "NaSmGeO4", "space_group": "Pnma", "property": "refractive index and optical absorption", "method": {"name": "r²SCAN by independent particles, moved to HSE06's gap, without excitons, local fields, phonons or spin–orbit coupling", "program": "our DFT code"}, "notes": ["The 4f electrons of Sm are held in the core, so every transition from or to them is missing, and the real crystal can absorb light below these onsets.", "The remaining notes are on the crystal's structure and ground state.", "Sm is calculated as trivalent, with its 4f electrons held in the core, so their moment and levels are left out. Its PAW file is pslibrary's, regenerated with an added f projector that was set by agreement with VASP.", "Sm's empty 4f level may really lie below the conduction band, and narrow the gap.", "The gap in r²SCAN is usually too narrow, unless a real 4f level lies inside it."], "values": {"refractive_index_at_long_wavelengths": 1.73, "electronic_permittivity": 2.99, "refractive_index_at_589_nm": 1.75, "refractive_index_at_589_nm_by_polarisation": {"along a": 1.77, "along b": 1.74, "along c": 1.75}, "birefringence_at_long_wavelengths": 0.029, "birefringence_at_589_nm": 0.03, "abbe_number": 48, "onset_of_direct_absorption_at_1_per_μm_eV": 5.68, "onset_above_band_gap_eV": 0.3, "onset_of_direct_absorption_at_10_per_μm_eV": 6.48, "direct_absorption_at_589_nm_per_μm": 0, "efficiency_of_an_ideal_solar_cell_0.5_μm_thick_by_direct_absorption_percent": 0.0}, "structure": {"cell": {"a": 11.617, "b": 6.585, "c": 5.307}, "sites": [["Na", "4a", 0, 0, 0], ["Sm", "4c", 0.2214, 0.25, 0.5008], ["Ge", "4c", 0.4053, 0.25, 0.0615], ["O", "4c", 0.0444, 0.25, 0.3147], ["O", "4c", 0.393, 0.25, 0.7366], ["O", "8d", 0.1699, 0.5456, 0.7102]], "relaxed_in": "r²SCAN", "starting_structure": "a calculated one from the Materials Project"}, "ground_state": {"method": "r²SCAN", "program": "our DFT code", "energy_above_hull_meV_per_atom": 0, "magnetic_order_without_4f_moments": "none"}, "notes_on_the_results": {"notes": ["Every transition is moved up by 1.12 eV, which makes the least direct gap 5.54 eV, as in HSE06. The band gap in HSE06 is 5.38 eV, and without phonons nothing is absorbed between the two.", "The transition across r²SCAN's least direct gap, at Γ, is forbidden or nearly so: its Kane energy 2|p|²/m is under 0.01 eV. The first transition at that point whose mean Kane energy is 1 eV or more lies 0.08 eV higher.", "Some polarisation reaches 1 per μm at 5.62 eV, and at 5.86 eV all of them do, a spread of 0.24 eV. By axis, it is first reached at 5.79 eV along a, 5.62 eV along b and 5.86 eV along c.", "Up to 13 eV, the mean ε₂, smoothed, has peaks of 5.1 at 8.8 eV and 3.1 at 12.4 eV.", "The onsets share the error of HSE06's gap. In our tests on crystals other than halides to which it gave 4 to 6 eV, HSE06 missed 14 measured band gaps by 0.4 eV on average, nearly always too narrow, and 28 edges of absorption by as much, either way."], "on_the_method": {"known_error": "We have no test with 4f electrons held in the core, and in our tests on 54 other crystals with direct gaps over 1.2 eV, it missed the refractive index measured below the gap by 3% on average."}}, "run_times": {"this_property": ["Our DFT code, HSE06 single point with band energies (28 atoms, 18 k-points, bands at 6 k-points): 3.1 min on 16 vCPUs (AMD EPYC).", "Our DFT code, r²SCAN single point with independent-particle optics, 2 runs (28 atoms, 48 k-points): 42 s (1 k-point for the optics, 69 empty bands) and 10 min (106 empty bands) on 4 vCPUs (AMD EPYC).", "Together these used 93 vCPU-minutes."]}}